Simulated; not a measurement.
{"formula": "Lu2O2(O2)", "space_group": "C2/m", "property": "band gap under pressure", "method": {"name": "r²SCAN, from cells of slightly less and more volume with the shape and atoms relaxed, at 0 K", "program": "dft", "known_error": "In our tests of r²SCAN on nine mostly stiff crystals without moments, the gap's dE/d ln V was on average 1.0 eV from the measured one and its dE/dP 7 meV per GPa, though a soft crystal's error per GPa can be many times that."}, "notes": ["The remaining notes are on the crystal's structure and ground state.", "The gap in r²SCAN is typically 20 to 30% too narrow, by our tests."], "structure": {"cell": {"a": 6.762, "b": 3.577, "c": 6.035, "beta": 95.77}, "sites": [["Lu", "4i", 0.1795, 0, 0.2278], ["O", "4i", 0.1454, 0, 0.8535], ["O", "4i", 0.4042, 0, 0.5478]], "relaxed_in": "r²SCAN", "starting_structure": "a calculated one from the Alexandria database"}, "values": {"gap_slope_with_pressure_meV_per_GPa": 10.7, "gap_slope_with_log_volume_eV": -1.86, "least_direct_gap_slope_with_log_volume_eV": -1.79, "hydrostatic_bulk_modulus_GPa": 173}, "ground_state": {"method": "r²SCAN", "program": "dft", "energy_above_hull_meV_per_atom": 25, "band_gap_eV": 4.3, "magnetic_order": "none"}, "notes_on_the_results": {"notes": ["With 2% less and more volume (steps of 0.02 in ln V), and the shape and atoms relaxed, the pressure changes by +3.61 and −3.31 GPa, which is a bulk modulus of 173 GPa. Each 1% of volume changes a by 0.25%, b by 0.34% and c by 0.40%, and the angles too.", "The r²SCAN gap changes by +38 meV when squeezed and by −37 meV when stretched, so dE/d ln V is −1.86 eV and dE/dP is 10.7 meV per GPa.", "The least direct gap changes by +36 meV when squeezed and by −36 meV when stretched, so its dE/d ln V is −1.79 eV and its dE/dP is 10.4 meV per GPa."]}, "run_times": {"this_property": ["r²SCAN relaxation in a fixed cell, 7 runs (6 atoms, 576 k-points): from 7 s (2 steps) to 11 s (3 steps) on 16 vCPUs (AMD EPYC), summing to 64 s.", "r²SCAN single point with band energies, 3 runs (6 atoms, 128 k-points): from 6 s (bands at 82 k-points) to 9 s (bands at 106 k-points) on 4 vCPUs (AMD EPYC), summing to 22 s.", "Together these used 19 vCPU-minutes."]}}